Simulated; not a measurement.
{"formula": "BaMg2F7", "space_group": "Cmmm", "property": "Bader charges", "method": {"name": "r²SCAN, with Bader's analysis of the density", "program": "our DFT code", "known_error": "In our tests on over 100 crystals, our DFT code's and VASP's mean charges of an element differed by 0.01 e in the median, and by about 0.3 e at most, in perchlorates, where our DFT code's match a calculation with all the electrons."}, "notes": ["Sites are numbered by element in the order of the structure's list, and are given only where an element's atoms differ by 0.05 e or more.", "A Bader charge is not an oxidation state: in a salt it's usually smaller, and in an alloy it also counts how the atoms share the space.", "Our own script averages the atoms' charges, and gives any maximum of the density on a bond between two like atoms of a non-metal or metalloid to those atoms.", "The remaining notes are on the crystal's structure and ground state.", "Where the moments lie on non-metals, the gap in r²SCAN can be far narrower than a hybrid functional's.", "r²SCAN can choose the wrong magnetic order, or give one to a crystal that really has none."], "values": {"mean_charges_e": {"Ba": 1.75, "Mg": 1.8, "F": -0.77}, "charges_of_unlike_sites_e": {"F1": -0.38, "F2": -0.88, "F3": -0.81}, "mean_basin_volumes_Å3": {"Ba": 23.7, "Mg": 4.5, "F": 13.9}}, "structure": {"cell": {"a": 6.335, "b": 10.525, "c": 3.897}, "sites": [["Ba", "2a", 0, 0, 0], ["Mg", "4j", 0, 0.2946, 0.5], ["F", "2c", 0.5, 0, 0.5], ["F", "4i", 0, 0.2791, 0], ["F", "8q", 0.2023, 0.1337, 0.5]], "relaxed_in": "r²SCAN", "starting_structure": "a calculated one from the Alexandria database"}, "ground_state": {"method": "r²SCAN", "program": "our DFT code", "energy_above_hull_meV_per_atom": 97, "magnetic_order": "antiferromagnetic"}, "run_times": {"this_property": ["Our DFT code, r²SCAN single point with Bader charges (20 atoms, 150 k-points, spin-polarised): 21 s on 16 vCPUs (AMD EPYC)."]}}